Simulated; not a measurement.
{"formula": "Y3RuZn", "space_group": "Fmmm", "property": "Mössbauer parameters", "of": {"nucleus": "99Ru"}, "method": {"name": "r²SCAN", "program": "dft", "known_error": "In our tests its isomer shifts missed 11 measured ones by 0.06 mm/s on average, of a range of 1.9."}, "notes": ["The parameters are for atoms at rest. Velocities are for the γ ray of 89.4 keV. The coupling is eQVzz, for the excited level's tabulated quadrupole moment Q of +231 mb (Stone, IAEA, INDC(NDS)-0833, 2021).", "The isomer shift is against Ru metal, from the density at the nucleus by a straight line that is fitted to the measured shifts of 11 sites. Four of those are complex ions, which we calculated in salts of our own choice. We haven't compared this nucleus's calculated couplings with measured ones."], "values": {"sites": {"Ru": {"isomer_shift_mm_per_s": 0.14, "quadrupole_coupling_mm_per_s": -0.93, "Vzz_1e21_V_per_m2": -12.1, "asymmetry": 0.35, "Vzz_axis": "along a"}}}, "structure": {"cell": {"a": 6.388, "b": 9.487, "c": 15.711}, "sites": [["Y", "8i", 0, 0, 0.1964], ["Y", "16m", 0, 0.1863, 0.3946], ["Ru", "8f", 0.25, 0.25, 0.25], ["Zn", "8g", 0.1906, 0, 0]], "relaxed_in": "r²SCAN", "starting_structure": "a calculated one from the Alexandria database"}, "ground_state": {"method": "r²SCAN", "program": "dft", "energy_above_hull_meV_per_atom": 31, "magnetic_order": "none"}, "notes_on_the_results": {"notes": ["By Löwdin's projections, Ru's d orbitals hold 7.57 electrons, and dxy + dx²−y² − (dxz + dyz)/2 − dz² is +0.10, with z along the axis of Vzz. These counts move charge from anions to cations, so they compare only between sites with like neighbours, and to about 0.03 electron. A positive imbalance makes Vzz more positive, but uneven p orbitals, which aren't counted, often outweigh it."]}, "run_times": {"this_property": ["r²SCAN single point with electric field gradients, 2 runs (10 atoms): 15 s (768 k-points) and 26 s (2,025 k-points) on 16 vCPUs (AMD EPYC).", "r²SCAN single point (10 atoms, 384 k-points): 38 s on 4 vCPUs (AMD EPYC).", "Together these used 13 vCPU-minutes."]}}